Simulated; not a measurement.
{"formula": "K2Fe(SO4)2·6H2O", "space_group": "P2_1/c", "property": "band gap and magnetic moments under pressure", "method": {"name": "r²SCAN+U (U = 2.5 eV on Fe), from cells of slightly less and more volume with the shape and atoms relaxed, at 0 K", "program": "dft", "known_error": "In our tests of r²SCAN on nine mostly stiff crystals without moments, the gap's dE/d ln V was on average 1.0 eV from the measured one and its dE/dP 7 meV per GPa, though a soft crystal's error per GPa can be many times that, and those tests say nothing of a magnet's slopes."}, "notes": ["The remaining notes are on the crystal's structure and ground state.", "In our tests on oxides, the gap in r²SCAN with a U missed measured ones by 0.5 eV on average, and was about as often too wide as too narrow.", "r²SCAN+U can choose the wrong magnetic order, or give one to a crystal that really has none."], "caution": "Some of these results are doubtful; see the notes after them.", "structure": {"cell": {"a": 6.19, "b": 12.146, "c": 8.995, "beta": 103.9}, "sites": [["K", "4e", 0.3427, 0.1579, 0.634], ["Fe", "2a", 0, 0, 0], ["H", "4e", -0.0054, 0.194, 0.8528], ["H", "4e", 0.0779, 0.6035, 0.774], ["H", "4e", 0.099, 0.1245, 0.2579], ["H", "4e", 0.3263, 0.0894, 0.2234], ["H", "4e", 0.3325, 0.6472, 0.5267], ["H", "4e", 0.3375, 0.5629, 0.3939], ["S", "4e", 0.2767, 0.6331, 0.0868], ["O", "4e", 0.0283, 0.119, 0.8246], ["O", "4e", 0.0531, 0.6691, 0.1018], ["O", "4e", 0.1761, 0.1162, 0.1755], ["O", "4e", 0.2582, 0.5736, 0.9413], ["O", "4e", 0.2986, 0.5704, 0.4932], ["O", "4e", 0.38, 0.5587, 0.2157], ["O", "4e", 0.4238, 0.7306, 0.093]], "relaxed_in": "r²SCAN+U (U = 2.5 eV on Fe)", "starting_structure": "a measured one from the Crystallography Open Database"}, "values": {"gap_slope_with_pressure_meV_per_GPa": 3.8, "gap_slope_with_log_volume_eV": -0.1, "least_direct_gap_slope_with_log_volume_eV": -0.09, "log_moment_slope_with_log_volume": 0.0, "hydrostatic_bulk_modulus_GPa": 26.9}, "ground_state": {"method": "r²SCAN+U", "program": "dft", "energy_above_hull_meV_per_atom": 0, "band_gap_eV": 3.71, "magnetic_order": "ferromagnetic", "kind_of_order_is_decided_in_this_method": false}, "notes_on_the_results": {"notes": ["With 2% less and more volume (steps of 0.02 in ln V), and the shape and atoms relaxed, in the same magnetic order, the pressure changes by +0.57 and −0.51 GPa, which is a bulk modulus of 26.9 GPa. Each 1% of volume changes a by 0.36%, b by 0.29% and c by 0.32%, and the angles too.", "The r²SCAN+U gap changes by +1 meV when squeezed and by −3 meV when stretched, so dE/d ln V is −0.10 eV and dE/dP is 3.8 meV per GPa. The two sides differ, so that slope is rough.", "The gap stays direct, so the least direct gap has nearly the same slope.", "The integral of the spin density's size, which is 0.13 μB per atom, changes by +0.01% when squeezed and by −0.01% when stretched, so d ln m/d ln V is 0.00. The net moment doesn't change.", "A slope of under 1 eV in the volume is within the method's error, so even its sign is unsure.", "The remaining notes are on the crystal's structure and ground state.", "The magnetic order is undecided, since the lowest states are too close to rank with confidence."]}, "run_times": {"this_property": ["r²SCAN+U relaxation in a fixed cell, 9 runs (62 atoms, 63 k-points, spin-polarised): from 82 s (4 steps) to 4.0 min (6 steps) on 16 vCPUs, summing to 24 min.", "r²SCAN+U single point with band energies, 3 runs (62 atoms, 63 k-points, bands at 41 k-points, spin-polarised): 74 to 99 s each on 16 vCPUs (AMD EPYC), summing to 4.4 min.", "Together these used 7.4 vCPU-hours."]}}